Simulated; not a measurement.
{"formula": "FeCr2O4", "space_group": "Fd-3m", "property": "the elastic constants, and the bulk, shear and Young's moduli, in a hybrid", "method": {"name": "small strains in a hybrid, starting from the crystal as relaxed in HSEsol", "program": "dft", "run_in": "HSEsol", "as_run": ["The DFT code strained the relaxed crystal in HSEsol. Its stresses aren't corrected for its coarse k-mesh, since r²SCAN may not hold this insulator's state."], "in_general": "The crystal is strained slightly along each independent direction, in the hybrid that relaxed it and its own magnetic order. Each cell's atoms are relaxed on a coarse k-mesh, and r²SCAN's change of stress on a fine one corrects for that, except in a magnetic or correlated insulator, or where a strain nearly closes r²SCAN's gap. The moduli are Hill's means at 0 K. The DFT code relaxes the crystal and each strained cell's atoms, and gives the stresses. Our own scripts combine them and fit the constants."}, "caution": "Some of these results are doubtful; see the notes after them.", "structure": {"origin_choice": 2, "cell": {"a": 8.293}, "sites": [["Fe", "8a", 0.125, 0.125, 0.125], ["Cr", "16d", 0.5, 0.5, 0.5], ["O", "32e", 0.2626, 0.2626, 0.2626]], "relaxed_in": "HSEsol", "starting_structure": "a measured one from the Crystallography Open Database"}, "values": {"bulk_modulus_in_GPa": 210, "shear_modulus_in_GPa": 68, "Young's_modulus_in_GPa": 184}, "notes_on_the_results": {"notes": ["The DFT code strained the relaxed crystal in HSEsol. Its stresses aren't corrected for its coarse k-mesh, since r²SCAN may not hold this insulator's state.", "Elastic constants in GPa (atoms relaxed under strains of about 1%, averaged over magnetic domains): C₁₁ = 270, C₁₂ = 179, C₄₄ = 89.8.", "A polycrystal, by Hill's mean: bulk modulus 210 GPa, shear modulus 68.2 GPa, Young's modulus 184 GPa, Poisson's ratio 0.35."]}, "run_times": {"this_calculation": ["HSEsol relaxation in a fixed cell for the elastic constants, 13 runs (28 atoms, 32 k-points, spin-polarised): from 42 min (3 steps) to 2.4 h (7 steps) on 16 vCPUs (AMD EPYC), summing to 20 h."]}}